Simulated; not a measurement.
{"formula": "Sr8AuP5", "space_group": "I-4", "property": "band gap", "method": {"name": "HSE06, without phonons or spin–orbit coupling, but for the values that name the coupling", "program": "dft", "known_error": "In our tests on 150 semiconductors to which it gave 1 to 4 eV, HSE06 missed the measured gap by 0.3 eV on average, and was up to about 1 eV too narrow in ionic ones."}, "notes": ["HSE06's band edges were sought on its k-mesh, at points where the ground state's bands lie at or near their edges, and where its own levels pointed to a narrower gap. So a place that symmetry doesn't fix is usually taken from those bands, and is only rough.", "The change that spin–orbit coupling makes to the gap is from HSE06 made self-consistent with it.", "In our tests on 16 gaps under 4 eV, HSE06 with the coupling was 0.2 eV narrower than measured on average, and it can be 1 eV narrower in an ionic crystal.", "Coordinates of k are in the reciprocal axes of the conventional cell."], "values": {"band_gap_eV": 1.62, "gap_type": "indirect", "valence_top_at": "near k = (0.29, 0.01, 0)", "conduction_bottom_at": "zone-boundary point k = (0.5, 0, 0.5)", "least_direct_gap_eV": 1.77, "least_direct_gap_at": "zone-boundary point k = (0.5, 0, 0.5)", "band_gap_with_spin_orbit_eV": 1.43, "least_direct_gap_with_spin_orbit_eV": 1.58}, "structure": {"cell": {"a": 9.293, "c": 9.204}, "sites": [["Sr", "8g", 0.069, 0.1896, 0.3162], ["Sr", "8g", 0.0746, 0.3327, 0.9431], ["Au", "2a", 0, 0, 0], ["P", "2c", 0, 0.5, 0.25], ["P", "8g", 0.1333, 0.2525, 0.6293]], "relaxed_in": "r²SCAN+rVV10", "starting_structure": "a calculated one from the Alexandria database"}, "ground_state": {"method": "r²SCAN+rVV10", "program": "dft", "energy_above_hull_meV_per_atom": 0, "band_gap_eV": 1.26, "band_gap_with_spin_orbit_eV": 1.05, "magnetic_order": "none"}, "run_times": {"this_property": ["HSE06 single point with band energies, 2 runs (14 atoms): 17 s (2×2×2 k-mesh, bands at 3 k-points) and 31 s (32 k-points, bands at 2 k-points) on 16 vCPUs (AMD EPYC).", "HSE06+SOC single point with band energies (14 atoms, 2×2×2 k-mesh, bands at 3 k-points): 89 s on 16 vCPUs (AMD EPYC).", "Together these used 37 vCPU-minutes."]}}